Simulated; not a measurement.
{"formula": "Ca2Hf3O8", "space_group": "C2/m", "property": "Seebeck coefficient against doping and temperature", "of": {"carriers": "holes"}, "method": {"name": "Boltzmann equation at a constant relaxation time, on r²SCAN's bands with spin–orbit coupling", "program": "The DFT code and BoltzTraP2 26.3.1"}, "notes": ["BoltzTraP2 interpolated the bands from 353 k-points that symmetry leaves distinct, and misses further points near the edges by about 1 meV.", "Each mass is that of one parabolic band with as many holes and the same conductivity or Seebeck coefficient.", "The values without an axis are for grains of all orientations side by side. In so low a symmetry the axes are the conductivity's principal ones, which are found anew at each doping and temperature.", "While one sign of carrier conducts, the coefficient depends on how the relaxation time changes with energy, and not on its length. The second set of values has scattering in proportion to the density of states, which in doped crystals missed measurements by more, nearly always falling short, and sometimes had the wrong sign.", "Doping only moves the Fermi level in the static crystal's bands, which is crude at 10²¹ per cm³. Phonon drag and polarons are left out, and whether the crystal can be so doped or so heated isn't calculated.", "The remaining notes are on the crystal's structure and ground state.", "The gap in r²SCAN is typically 20 to 30% too narrow, by our tests."], "caution": "Some of these results are doubtful; see the notes after them.", "structure": {"cell": {"a": 11.298, "b": 6.449, "c": 5.379, "beta": 110.98}, "sites": [["Ca", "4i", 0.2796, 0, 0.8479], ["Hf", "2a", 0, 0, 0], ["Hf", "4h", 0, 0.2639, 0.5], ["O", "4i", 0.1012, 0, 0.4127], ["O", "4i", 0.396, 0, 0.5654], ["O", "8j", 0.1099, 0.2192, 0.8969]], "relaxed_in": "r²SCAN", "starting_structure": "a calculated one, made by putting other elements into a structure from the Materials Project or the Crystallography Open Database and relaxing it with the learned potential PET-OMat"}, "values": {"net_doping_per_cm3": [1e+18, 1e+19, 1e+20, 1e+21], "seebeck_coefficient_microvolt_per_K": {"300 K": [747, 548, 351, 161], "600 K": [802, 604, 405, 206], "900 K": [834, 636, 438, 239]}, "seebeck_coefficient_with_scattering_by_density_of_states_microvolt_per_K": {"300 K": [682, 484, 292, 130], "600 K": [772, 574, 376, 183], "900 K": [809, 610, 412, 214]}, "seebeck_coefficient_by_axis_microvolt_per_K": {"best conducting": {"300 K": [752, 553, 356, 166], "600 K": [803, 605, 406, 206], "900 K": [830, 631, 433, 233]}, "second": {"300 K": [741, 543, 345, 151], "600 K": [793, 594, 396, 196], "900 K": [826, 628, 430, 231]}, "third": {"300 K": [742, 544, 348, 167], "600 K": [817, 619, 421, 225], "900 K": [860, 662, 464, 268]}}, "conductivity_over_relaxation_time_1e18_per_ohm_m_s": {"300 K": [0.01, 0.099, 0.99, 9.1], "600 K": [0.0075, 0.075, 0.74, 7.0], "900 K": [0.0057, 0.057, 0.56, 5.3]}, "conductivity_over_relaxation_time_by_axis_1e18_per_ohm_m_s": {"best conducting": {"300 K": [0.015, 0.15, 1.5, 14], "600 K": [0.012, 0.12, 1.2, 11], "900 K": [0.0089, 0.089, 0.89, 8.4]}, "second": {"300 K": [0.0098, 0.098, 0.97, 8.8], "600 K": [0.0069, 0.069, 0.68, 6.3], "900 K": [0.005, 0.05, 0.49, 4.6]}, "third": {"300 K": [0.0047, 0.047, 0.46, 4.1], "600 K": [0.0037, 0.037, 0.37, 3.5], "900 K": [0.0031, 0.031, 0.3, 2.9]}}, "fermi_level_below_the_valence_band_top_eV": {"300 K": [-0.16, -0.1, -0.04, 0.03], "600 K": [-0.38, -0.26, -0.14, -0.01], "900 K": [-0.61, -0.44, -0.26, -0.07]}, "conductivity_mass_in_electron_masses": {"300 K": [2.8, 2.8, 2.9, 3.1], "600 K": [3.8, 3.8, 3.8, 4.0], "900 K": [5.0, 5.0, 5.0, 5.3]}, "seebeck_mass_in_electron_masses": {"300 K": [7.1, 7.1, 7.1, 6.8], "600 K": [5.5, 5.5, 5.4, 5.1], "900 K": [4.7, 4.7, 4.6, 4.4]}, "highest_power_factor_over_relaxation_time_1e10_W_per_m_K2_s": {"300 K": 24, "600 K": 30, "900 K": 30}, "doping_at_that_power_factor_per_cm3": {"300 K": 9e+20, "600 K": 1e+21, "900 K": 1e+21}, "seebeck_coefficient_at_that_power_factor_microvolt_per_K": {"300 K": 170, "600 K": 206, "900 K": 239}, "gap_of_these_bands_eV": 4.72}, "ground_state": {"method": "r²SCAN", "program": "dft", "energy_above_hull_meV_per_atom": 62, "magnetic_order": "none"}, "notes_on_the_results": {"notes": ["The bands have a gap of 4.72 eV, against a gap of 4.73 eV without spin–orbit coupling.", "Within 0.3 eV of their top, the valence bands have maxima at a point near k = (0, 0.56, 0) (2 valleys), at a point near k = (0.06, 0.47, −0.43) (2 valleys, 0.01 eV lower), at a point near k = (0.31, 0, −0.37) (2 valleys, 0.05 eV lower), at the zone-boundary point k = (1, 0, 0) (one valley, 0.18 eV lower) and further off at other points. Here k is in the reciprocal axes of the conventional cell. Valleys with a barrier of under 15 meV between them count as one.", "The highest power factor is sought among the dopings of 10¹⁷ to 10²¹ per cm³ that give the coefficient the carriers' own sign, and leave the Fermi level within 0.5 eV of the gap. At 600 and 900 K it is still rising at one of those limits.", "The remaining notes are on the crystal's structure and ground state.", "Learned potentials relaxed some other structures of this formula and put them higher, and DFT didn't calculate them, so one may still be lower."], "on_the_method": {"known_error": "In our only tests with gaps over 1 eV in r²SCAN, on three oxides and TiCoSb, whose gaps reach 2.2 eV, it fell short of all 14 measured coefficients, typically by a third."}}, "run_times": {"this_property": ["r²SCAN+SOC single point with band energies, 4 runs (13 atoms, 60 k-points): from 19 s (bands at 26 k-points) to 41 s (bands at 150 k-points) on 16 vCPUs (AMD EPYC), summing to 2.0 min.", "BoltzTraP2, band interpolation and Boltzmann transport (13 atoms, 13 bands, 353 irreducible k-points): 11 s on 4 vCPUs (AMD EPYC).", "BoltzTraP2, band interpolation and search for valleys (13 atoms, 13 bands, 353 irreducible k-points): 5 s on 4 vCPUs (AMD EPYC).", "Together these used 34 vCPU-minutes."]}}